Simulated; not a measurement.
{"formula": "SrHfGe2O7", "space_group": "C2", "property": "phonon spectrum", "method": {"name": "harmonic phonons by finite displacements in r²SCAN", "program": "The DFT code for the forces and phonopy 4.13 for the dynamical matrices, with our own scripts for the force constants, their interpolation and the sums", "known_error": "In our tests of r²SCAN on insulators without moments, the highest optical frequency at Γ, without any longitudinal shift, was typically 1.3% from the measured one (91 crystals) and the entropy at 298 K 1.2% (62), with nine in ten within about 6 and 4%, but one soft polar mode was 30% too low. Those tests had phonopy's usual interpolation, and not this one, which hasn't been tested against measurement. It's least sure for the softest sound waves, which it can make too stiff or too soft, and so for the displacements, above all in layers, chains or molecules."}, "notes": ["The force constants are from frozen waves at 6 distinct wavevectors, on a superlattice that is at least 9 Å across.", "The LO–TO splitting is from Born charges and ε∞ found by perturbation theory with r²SCAN.", "The optical frequencies at Γ are without the shift of the longitudinal modes.", "On a superlattice under 10 Å across the displacements may be off by 5% or more, since it has few of the long waves on which they rest.", "The sums over the modes are given whether or not the crystal survives to each temperature, and leave out anharmonicity and thermal expansion.", "An instability between the calculated wavevectors could be missed, as could a weak one to a uniform strain.", "The Debye temperature is that of a Debye spectrum with the same mean frequency, and can lie far from the usual one, which rests on the sound waves.", "Wavevectors q are in the reciprocal axes of the conventional cell. After ≡ comes the shortest equivalent one.", "The values leave out spin–orbit coupling.", "The remaining notes are on the crystal's structure and ground state.", "The gap in r²SCAN is typically 20 to 30% too narrow, by our tests."], "values": {"has_imaginary_modes": false, "highest_frequency_cm-1": 909, "optical_frequencies_at_gamma_cm-1": [59, 112, 125, 150, 155, 162, 185, 190, 224, 226, 270, 273, 302, 308, 319, 337, 340, 377, 404, 409, 462, 479, 525, 727, 746, 754, 768, 787, 858, 878], "highest_longitudinal_frequency_at_gamma_cm-1": 884, "frequencies_at_zone_boundary_cm-1": {"q = (1/2, 1/2, 0)": [47, 59, 97, 110, 117, 131, 141, 155, 176, 190, 197, 227, 236, 258, 281, 303, 307, 328, 341, 360, 362, 400, 431, 460, 509, 550, 732, 746, 767, 786, 841, 872, 886], "q = (1, 0, 0) ≡ (0, 1, 0)": [52, 79, 115, 120, 134, 135, 144, 168, 186, 189, 205, 222, 227, 265, 279, 297, 304, 326, 334, 338, 386, 400, 412, 467, 491, 556, 716, 749, 779, 789, 840, 867, 895], "q = (1, 0, 1/2) ≡ (0, 1, 1/2)": [60, 71, 95, 100, 100, 110, 152, 158, 164, 182, 193, 237, 244, 263, 267, 278, 282, 314, 334, 389, 389, 412, 418, 465, 484, 520, 727, 745, 760, 783, 840, 866, 880], "q = (1/2, 1/2, 1/2)": [69, 72, 84, 109, 116, 129, 134, 170, 173, 187, 200, 226, 246, 259, 263, 284, 310, 317, 340, 368, 390, 414, 439, 445, 495, 512, 724, 747, 764, 773, 844, 867, 891], "q = (0, 0, 1/2)": [70, 88, 112, 122, 128, 138, 150, 155, 173, 179, 213, 228, 247, 252, 261, 266, 298, 346, 364, 369, 373, 406, 412, 450, 499, 520, 742, 747, 765, 777, 838, 863, 909]}, "dispersion_cm-1": {"(ζ, 0, 0)": {"ζ = 0": [0, 0, 0, 65, 112, 125, 150, 155, 166, 185, 196, 224, 226, 270, 296, 308, 310, 337, 340, 357, 377, 404, 419, 462, 525, 540, 731, 746, 767, 787, 848, 873, 878], "ζ = 1/2*": [62, 72, 87, 110, 120, 132, 142, 147, 170, 182, 194, 227, 248, 265, 277, 303, 317, 328, 336, 359, 366, 402, 436, 443, 510, 553, 729, 748, 767, 788, 843, 871, 885], "ζ = 1": [52, 79, 115, 120, 134, 135, 144, 168, 186, 189, 205, 222, 227, 265, 279, 297, 304, 326, 334, 338, 386, 400, 412, 467, 491, 556, 716, 749, 779, 789, 840, 867, 895]}, "(0, ζ, 0)": {"ζ = 0": [0, 0, 0, 59, 112, 126, 150, 155, 162, 190, 203, 224, 236, 273, 275, 302, 309, 319, 340, 345, 384, 409, 416, 479, 520, 529, 727, 754, 768, 786, 854, 858, 883], "ζ = 1/2*": [45, 56, 79, 88, 125, 140, 151, 158, 166, 187, 215, 224, 226, 270, 277, 300, 305, 315, 341, 342, 385, 405, 414, 474, 502, 547, 722, 752, 772, 787, 847, 863, 889], "ζ = 1": [52, 79, 115, 120, 134, 135, 144, 168, 186, 189, 205, 222, 227, 265, 279, 297, 304, 326, 334, 338, 386, 400, 412, 467, 491, 556, 716, 749, 779, 789, 840, 867, 895]}, "(0, 0, ζ)": {"ζ = 0": [0, 0, 0, 66, 112, 125, 150, 156, 163, 185, 196, 226, 269, 270, 294, 308, 308, 326, 337, 357, 377, 404, 412, 462, 479, 525, 743, 746, 766, 787, 858, 878, 878], "ζ = 1/4*": [54, 62, 77, 97, 118, 136, 144, 159, 168, 180, 201, 227, 261, 266, 274, 287, 303, 334, 354, 363, 378, 403, 412, 455, 490, 522, 742, 747, 766, 780, 849, 863, 901], "ζ = 1/2": [70, 88, 112, 122, 128, 138, 150, 155, 173, 179, 213, 228, 247, 252, 261, 266, 298, 346, 364, 369, 373, 406, 412, 450, 499, 520, 742, 747, 765, 777, 838, 863, 909]}}, "density_of_states": {"bin_width_cm-1": 50, "percent_of_modes": [1, 9, 12, 11, 7, 10, 8, 6, 6, 4, 4, 0, 0, 0, 5, 7, 3, 6, 0]}, "mean_frequency_cm-1": 375, "mean_frequency_by_element_cm-1": {"Sr": 142, "Hf": 161, "Ge": 306, "O": 459}, "debye_temperature_of_the_mean_frequency_K": 720, "widest_gap_cm-1": 160, "branch_groups": [{"branches": 26, "range_cm-1": [0, 556], "kinetic_energy_percent": {"O": 57, "Ge": 20, "Hf": 11, "Sr": 12}}, {"branches": 4, "range_cm-1": [716, 791], "kinetic_energy_percent": {"O": 87, "Ge": 13}}, {"branches": 3, "range_cm-1": [837, 909], "kinetic_energy_percent": {"O": 94}}], "zero_point_energy_meV_per_atom": 69.8, "vibrational_free_energy_meV_per_atom": {"50 K": 70, "100 K": 68, "200 K": 58, "298 K": 40, "600 K": -49, "1000 K": -221}, "vibrational_entropy_J_per_K_mol_atoms": {"50 K": 1.6, "100 K": 5.6, "200 K": 13.7, "298 K": 20.4, "600 K": 35.1, "1000 K": 47.1}, "isochoric_heat_capacity_J_per_K_mol_atoms": {"50 K": 3.4, "100 K": 8.5, "200 K": 15.0, "298 K": 18.6, "600 K": 22.8, "1000 K": 24.1}, "isochoric_specific_heat_at_298_K_J_per_g_K": 0.391, "mean_on_site_force_constant_N_per_m": {"Sr": 143, "Hf": 381, "Ge": 582, "O": 258}, "rms_displacement_along_one_axis_at_298_K_Å": {"Sr": 0.099, "Hf": 0.063, "Ge": 0.066, "O": 0.093}, "rms_displacement_along_one_axis_at_0_K_Å": {"Sr": 0.043, "Hf": 0.028, "Ge": 0.034, "O": 0.059}, "rms_displacement_by_axis_at_298_K_Å": {"Sr": {"a": 0.096, "b": 0.074, "c": 0.129}, "Hf": {"a": 0.062, "b": 0.063, "c": 0.063}, "Ge": {"a": 0.065, "b": 0.069, "c": 0.064}, "O": {"a": 0.093, "b": 0.089, "c": 0.097}}}, "structure": {"cell": {"a": 7.2, "b": 8.835, "c": 4.846, "beta": 100.15}, "sites": [["Sr", "2a", 0, 0, 0], ["Hf", "2a", 0, 0.5949, 0], ["Ge", "4c", 0.2165, 0.2713, 0.4275], ["O", "2b", 0, 0.1935, 0.5], ["O", "4c", 0.1224, 0.7771, 0.2628], ["O", "4c", 0.1758, 0.439, 0.235], ["O", "4c", 0.2169, 0.6284, 0.7846]], "relaxed_in": "r²SCAN", "starting_structure": "a calculated one from the Open Quantum Materials Database"}, "ground_state": {"method": "r²SCAN", "program": "dft", "energy_above_hull_meV_per_atom": 10, "magnetic_order": "none"}, "notes_on_the_results": {"notes": ["For the interpolation, each force constant, apart from the dipoles' part, which is summed by Ewald's method, is shared among its pair's periodic images, with weights that fall as the seventh power of their distance, and the shares are then adjusted to meet Born and Huang's conditions of rotational invariance and zero stress. That leaves the modes at the superlattice's own wavevectors as they were calculated.", "The zone's boundary is listed only where a wave doubles the cell. The softest mode there has 39% of its kinetic energy on Hf, 22% on Ge, 21% on Sr and 19% on O.", "The dispersion's lines are in the reciprocal axes of the conventional cell, and run from Γ up to the wave that doubles the primitive cell. A point with * is interpolated, which is least sure for the lowest branches, and can make a real mode imaginary, or an imaginary one real. At ζ = 0 the longitudinal modes have their shift for that direction. On a superlattice under 10 Å across, a low mode with * can be off by half or more, as one was in our test of HfVGe."]}, "run_times": {"this_property": ["r²SCAN single point, 155 runs: from 7 s (11 atoms, 64 k-points) to 26 s (22 atoms, 32 k-points) on 4 vCPUs (AMD EPYC), summing to 50 min.", "r²SCAN DFPT permittivity and Born charges with their ground state (11 atoms, 64 k-points, further k-points of its own for the field's response): 13 s on 16 vCPUs (AMD EPYC).", "phonopy, phonon spectrum and thermal properties from given force constants (11 atoms): 13 s on 4 vCPUs (Intel Xeon).", "phonopy, phonon spectrum and thermal properties from given force constants (11 atoms): 22 s on 1 vCPU (Intel Xeon).", "phonopy, phonon density of states from given force constants (11 atoms): 8 s on 1 vCPU (Intel Xeon).", "phonopy, phonon dispersion from given force constants (11 atoms): 1 s on 1 vCPU (Intel Xeon).", "Together these used 3.4 vCPU-hours."]}}